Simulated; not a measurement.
{"formula": "Ba5Pd2Bi", "space_group": "I4/mcm", "property": "magnetic moments under pressure", "method": {"name": "r²SCAN, from cells of slightly less and more volume with the shape and atoms relaxed, at 0 K", "program": "dft", "known_error": "In our tests of r²SCAN on three strongly magnetic metals, the net moment's fall with pressure was within 12% of the measured one in two of them, but three times too small in YFe₂, and in 29 crystals whose d ln m/d ln V was 1 or more, another meta-GGA found no magnetic order in half, and typically differed by a factor of two in the rest."}, "notes": ["The values leave out spin–orbit coupling."], "caution": "The crystal's structure or ground state is in some doubt; see the notes after the results.", "values": {"log_moment_slope_with_log_volume": 2.27, "hydrostatic_bulk_modulus_GPa": 23.9}, "structure": {"cell": {"a": 8.846, "c": 15.628}, "sites": [["Ba", "4c", 0, 0, 0], ["Ba", "16l", 0.1651, 0.6651, 0.1362], ["Pd", "8h", 0.3756, 0.8756, 0], ["Bi", "4a", 0, 0, 0.25]], "relaxed_in": "r²SCAN", "starting_structure": "a guess, made by putting other elements into another crystal's structure, and relaxing or resizing it with learned potentials"}, "ground_state": {"method": "r²SCAN", "program": "dft", "energy_above_hull_meV_per_atom": 37, "magnetic_order": "ferromagnetic", "kind_of_order_is_decided_in_this_method": false}, "notes_on_the_results": {"notes": ["With 2% less and more volume (steps of 0.02 in ln V), and the shape and atoms relaxed, in the same magnetic order, the pressure changes by +0.50 and −0.46 GPa, which is a bulk modulus of 23.9 GPa. Each 1% of volume changes a by 0.28% and c by 0.44%.", "The integral of the spin density's size, which is 0.10 μB per atom, changes by −4.43% when squeezed and by +4.64% when stretched, so d ln m/d ln V is 2.27. The net moment changes by +0.048 and −0.052 μB per formula unit.", "The remaining notes are on the crystal's structure and ground state.", "The magnetic order is undecided, since a rougher run with opposed spins, which are slight within the atomic spheres, ended near or below parallel spins and wasn't followed up. DFT often gives a metal weak moments that the real one lacks, so this one's may not be real."]}, "run_times": {"this_property": ["r²SCAN relaxation in a fixed cell, 5 runs (16 atoms, 144 k-points, spin-polarised): from 21 s (1 step) to 2.3 min (4 steps) on 16 vCPUs, summing to 7.0 min."]}}